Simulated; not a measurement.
{"formula": "FeCl2·2H2O", "space_group": "C2/m", "property": "lattice thermal conductivity", "of": {"temperature_K": 300}, "method": {"name": "the phonons' Boltzmann equation by relaxation times, with three-phonon and isotope scattering but none by spins, and wave-like tunnelling between branches, on forces from r²SCAN+U+rVV10", "program": "The DFT code and phono3py 4.13, with our own scripts for the force constants", "known_error": "In our tests near 300 K, some in PBEsol, crystals that were too anharmonic for this method or had imaginary modes came out at 0.3 to 4 times the measured value."}, "notes": ["The forces are those of the antiferromagnetic state that was calculated, at 0 K. Heat that the spins carry is left out, and so is their scattering of phonons. That scattering would lower the lattice's part, above all where the spins are disordered. In our test at 300 K, MnF₂, MnO and MnTe, and NiO and Fe₂O₃ with a U, came out at 0.7 to 1.4 times their measured conductivities, but Cr₂O₃ at 3.4 times.", "Hydrogen's zero-point motion is large, and its effect on the force constants is left out.", "Wavevectors q are in the reciprocal axes of the conventional cell.", "The remaining notes are on the crystal's structure and ground state.", "In our tests on oxides, the gap in r²SCAN with a U missed measured ones by 0.5 eV on average, and was about as often too wide as too narrow.", "r²SCAN+U+rVV10 can choose the wrong magnetic order, or give one to a crystal that really has none."], "caution": "Some of these results are doubtful; see the notes after them.", "values": {"conductivity_W_per_m_K": null}, "structure": {"cell": {"a": 7.184, "b": 8.418, "c": 3.634, "beta": 97.61}, "sites": [["Fe", "2a", 0, 0, 0], ["O", "4g", 0, 0.2437, 0], ["H", "8j", 0.0841, 0.3121, 0.1629], ["Cl", "4i", 0.2442, 0, 0.5521]], "relaxed_in": "r²SCAN+U+rVV10 (U = 2.5 eV on Fe)", "starting_structure": "a measured one from the Crystallography Open Database"}, "ground_state": {"method": "r²SCAN+U+rVV10", "program": "dft", "energy_above_hull_meV_per_atom": 0, "magnetic_order": "antiferromagnetic"}, "notes_on_the_results": {"notes": ["The conductivity isn't settled, since the fitted force constants give imaginary phonons, among them a long sound wave of 9i cm⁻¹ at q = (0, 1/6, 0) (in the Brillouin zone of C2/m), with 46% of its kinetic energy on Cl, 31% on O and 22% on Fe, which may be the fit's error or a real instability.", "With the imaginary modes simply left out, phono3py gives 2.2 W/(m K) at 300 K, as a mean over directions, with principal values from 1.8 to 3.0. That is by relaxation times and tunnelling, and without four-phonon scattering. It may be far off, and counts as no value. In our test in DFT, five real crystals with modes of up to 110i cm⁻¹ came out at 0.3 to 1.9 times their measured conductivities.", "Its harmonic spectrum, by frozen waves, leaves it unsettled whether any mode is imaginary. The lowest came out at 13i cm⁻¹ at Γ."]}, "run_times": {"this_property": ["Drawing of randomly displaced supercells: 3 s on 4 vCPUs (AMD EPYC).", "r²SCAN+U+rVV10 single point, 82 runs (spin-polarised): from 25 s (72 atoms, 4 k-points) to 2.0 min (90 atoms, 2×2×2 k-mesh) on 16 vCPUs, summing to 67 min.", "PBEsol+U single point, 4 runs (18 atoms, spin-polarised): from 7 s (24 k-points, light settings) to 13 s (48 k-points) on 4 vCPUs (AMD EPYC), summing to 41 s.", "PBEsol+U search for the lowest filling of the orbitals, 2 runs (18 atoms, 12 k-points, spin-polarised, light settings): 6 to 15 s each on 4 vCPUs (AMD EPYC).", "PBEsol+U relaxation, 3 runs (18 atoms, spin-polarised): from 7 s (48 k-points, 2 steps) to 17 s (48 k-points, 10 steps) on 16 vCPUs (AMD EPYC), summing to 39 s.", "PBEsol+U single point with band energies, 2 runs (18 atoms, 180 k-points, spin-polarised): 10 s (bands at 21 k-points) and 20 s (bands at 102 k-points) on 16 vCPUs (AMD EPYC).", "PBEsol+U DFPT permittivity and Born charges with their ground state (18 atoms, 48 k-points, 64-point k-mesh for the field's response in a reduced basis, 192-point k-mesh for the sum of the electric susceptibility, spin-polarised): 96 s on 16 vCPUs (AMD EPYC).", "phono3py, harmonic phonons, after a fit of force constants to given forces (9 atoms, 910 q-points): 53 s on 16 vCPUs (AMD EPYC).", "phono3py, phonon Boltzmann transport by relaxation times with three-phonon scattering, after a fit of force constants to given forces (9 atoms, 910 q-points): 2.8 min on 16 vCPUs (AMD EPYC).", "Together these used 20 vCPU-hours."]}}